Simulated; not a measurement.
{"formula": "Hg(NO3)(OH)", "space_group": "P2_1/c", "property": "point defect", "of": {"defect": "interstitial Hg"}, "method": {"name": "r²SCAN+rVV10 supercell at one k-point, searched from several starting structures in PBEsol, relaxed in VASP, given its energies by single points in our DFT code, corrected for its size, and set against HSE06's band edges", "program": "VASP 6.6.1 for the supercells' structures, with our DFT code for their energies, our DFT code for the band edges and the permittivity, and pydefect 0.10.1 for the correction", "known_error": "This sort of defect wasn't checked systematically, but donors' levels deeper than 0.1 eV were 0.4 eV from measured ones on average, and anion vacancies' 0.6 eV; formation energies were 0.5 eV off for Schottky and Frenkel pairs, nearly all in halides, and a like calculation of neutral oxygen vacancies was 0.8 eV off. All those tests but the oxygen vacancies' had VASP's energies for the supercells, and not our DFT code's. The cells weren't relaxed again in our DFT code, which would usually change the energies only slightly. A capture's relaxation and emission peak are more sensitive to that."}, "notes": ["Charges from +2 to 0 were calculated, in a supercell of 84 atoms whose images lie 9.7 Å apart. There, at one mean-value k-point, away from Γ, VASP relaxed seven defect structures with PBEsol, and then, with r²SCAN+rVV10, the best at each charge that the defect held. A relaxation stops, often at its first step in the second functional, once it is predicted to gain under 4 meV more in the first or 8 meV in the second, and that gain is counted. One that runs out of steps may have up to 50 meV left. The size correction (after Kumagai and Oba) uses a static permittivity of 6.5 to 9.4 by axis.", "The remaining notes are on the crystal's structure and ground state.", "The gap in r²SCAN+rVV10 is typically 20 to 30% too narrow, by our tests."], "caution": "Some of these results are doubtful; see the notes after them.", "structure": {"cell": {"a": 6.517, "b": 7.163, "c": 7.621, "beta": 114.42}, "sites": [["Hg", "4e", 0.004, 0.1311, 0.2725], ["N", "4e", 0.4135, 0.159, 0.0811], ["H", "4e", 0.2754, 0.6358, 0.9502], ["O", "4e", 0.1095, 0.6305, 0.9024], ["O", "4e", 0.213, 0.1049, 0.0384], ["O", "4e", 0.4266, 0.5722, 0.2977], ["O", "4e", 0.4434, 0.2005, 0.4961]], "relaxed_in": "r²SCAN+rVV10", "starting_structure": "a calculated one from the Materials Project"}, "values": {"host_band_gap_eV": 3.78, "stable_charges": [2, 0], "further_charges_may_be_stable": true, "transition_levels": [{"charges": "+2/0", "above_valence_band_eV": 2.08, "below_conduction_band_eV": 1.7}], "formation_energy_with_fermi_level_at_valence_band_top_eV": {"+2": -2.04, "+1": 0.12, "0": 2.12}, "formation_energy_with_fermi_level_in_mid_gap_eV": 1.74, "growth_for_these_energies": {"chemical_potentials_from_elements_at_0_K_eV": {"Hg": -0.74}, "in_equilibrium_with": ["N₂ gas at 1000 K and 1 bar", "solid H₂O from the Materials Project", "solid HgO from the Materials Project"]}, "capture_of_a_carrier": {"charge_before": 0, "captures": "hole", "zero_phonon_line_eV": 2.0, "relaxation_energy_eV": null, "mean_phonon_energy_meV": null, "huang_rhys_factor": null, "classical_barrier_to_nonradiative_capture_eV": null, "emission_peak_if_radiative_eV": null, "emission_width_at_300_K_eV": null}}, "ground_state": {"method": "r²SCAN+rVV10", "program": "our DFT code", "energy_above_hull_meV_per_atom": 0, "magnetic_order": "none"}, "notes_on_the_results": {"notes": ["Aligned by the mean electrostatic potential, HSE06's valence-band top lies 0.87 eV below r²SCAN+rVV10's, and its conduction-band bottom 0.54 eV above r²SCAN+rVV10's, whose gap is 2.37 eV with the supercell's settings. These values leave out spin–orbit coupling, which narrows the ground state's gap by 0.03 eV. Unless it is said below, a deep level stays put while those edges move, so its depth changes by that edge's shift.", "The formation energies and levels are from single points in our DFT code with r²SCAN+rVV10, at the same k-point, on the structures that VASP relaxed: the perfect cell's and the defect's at charges of +2, +1 and 0. The elements' energies are our DFT code's too, as the chemical potentials are. The structures, the spins, the orbitals that decide which states count and the relaxation that follows a capture are VASP's. So are r²SCAN's own gap and band edges above, and the energy by which the perfect crystal traps a carrier, which therefore compares only roughly with the energies here.", "The level (+2/0) takes more than one electron at once, but there the charge +1 lies 0.08 eV higher, so near that a negative U isn't shown.", "At a charge of +2, it has 6 O at 2.24 to 2.63 Å and 2 H at 2.65 to 2.70 Å, and 2 O atoms have moved 1.0 Å off their sites. At a charge of 0, it has 8 O at 2.56 to 3.08 Å, 3 Hg at 2.78 to 3.08 Å, 2 H at 2.78 to 2.85 Å and 1 N at 2.89 Å, and one O atom has moved 1.2 Å away from it.", "By these energies the crystal can't form from H₂, N₂ and O₂ at 1000 K and 1 bar (−0.71 eV for H, −1.03 eV for N and −1.10 eV for O), so the growth that needs the least of those gases is taken, whether or not it is the best. From its element at 0 K, whatever else that would form, it costs 0.74 eV less.", "At a charge of 0 the defect can capture a hole from the valence-band top, which frees 2.00 eV. The energy that the atoms then give to phonons is too sensitive to the small forces that were left on the initial structure, so it isn't given, and nor is what follows from it. Any error in HSE06's gap passes into these energies. This capture is at the level (+1/0), 2.00 eV above the valence-band top and 1.78 eV below the conduction-band bottom. That isn't among the levels above, since the state at a charge of +1 misses being stable by 0.08 eV where it comes nearest. In that state, with one unpaired electron and 49% of the atoms' spin on one Hg and one O, it has 6 O at 2.38 to 2.79 Å, 2 H at 2.72 Å and 1 Hg at 2.77 Å, and 2 O atoms have moved 0.7 to 0.9 Å off their sites. The hole is taken from its band's edge, though by this method it first traps itself in this crystal, by 0.84 eV, which would lower the zero-phonon line by as much.", "No run was made at a negative charge, since the search stops where PBEsol shows no level of the defect's own for more electrons, so such a state isn't ruled out.", "With the Fermi level less than 1.02 eV above the valence-band top its energy is below zero, so it would form until it had pushed the Fermi level back.", "Each charge's spin was chosen at a k-point that splits degenerate levels, and in PBEsol unless another came close there, so a higher one may be the true one. Only its likeliest places were calculated, so a lower one may have been missed. Only the nearest neighbours are listed, so longer bonds may be left out. HSE06 often makes so wide a gap too narrow, by a few tenths of an eV or, in the widest, by over 2 eV, so levels may lie further from one edge or both than is given, and one just inside the true gap may be missed. The edges' error also passes into the formation energies of charged states, and of those with a shallow or localised carrier."]}, "run_times": {"this_property": ["Our DFT code, r²SCAN single point (28 atoms, 36 k-points): 7 s on 4 vCPUs (AMD EPYC 9R45).", "Our DFT code, r²SCAN single point (28 atoms, 120 k-points): 10 s on 16 vCPUs (AMD EPYC).", "Our DFT code, r²SCAN single point with band energies, 2 runs (28 atoms, 36 k-points): 8 s (bands at 16 k-points) and 14 s (bands at 92 k-points) on 16 vCPUs (AMD EPYC).", "Our DFT code, HSE06 single point with band energies (28 atoms, 36 k-points, bands at 1 k-point): 3.2 min on 16 vCPUs (Intel Xeon).", "Our DFT code, r²SCAN single point with band energies (28 atoms, 60 k-points, bands at 4 k-points): 12 s on 16 vCPUs (Intel Xeon).", "Our DFT code, r²SCAN DFPT Γ-point phonons, permittivity and Born charges with their ground state (28 atoms, 48 k-points, further k-points of its own for the field's response): 1.9 min on 16 vCPUs (Intel Xeon).", "pydefect, finite-size charge corrections, 11 runs: 2 to 3 s each on 4 vCPUs, summing to 28 s.", "Our DFT code, r²SCAN+rVV10 single point, 4 runs (1 k-point): from 17 s (85 atoms) to 38 s (85 atoms, spin-polarised, charged cell) on 4 vCPUs (Intel Xeon), summing to 95 s.", "Our DFT code, r²SCAN+rVV10 single point with band energies (28 atoms, 60 k-points, bands at 4 k-points): 44 s on 4 vCPUs (Intel Xeon).", "Its runs, timed or not, include those on the perfect crystal, and any on an element, but not those behind its hull of competing phases."]}}